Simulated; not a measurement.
{"material": "GaN/In₀.₁₈₇₅Al₀.₆₈₇₅Ga₀.₁₂₅N on GaN(0001)", "family": "junctions of wurtzite nitrides and oxides", "design": {"substrate": "GaN", "face": "0001", "first": "GaN", "second": "In0.1875Al0.6875Ga0.125N"}, "junction": "GaN/In₀.₁₈₇₅Al₀.₆₈₇₅Ga₀.₁₂₅N on GaN(0001)", "substrate": "GaN", "face": "0001", "method": "VASP. Each layer is strained to the substrate's lattice and relaxed in r²SCAN+rVV10. Its band edges are HSE06's, plus the shift that spin–orbit coupling gives the valence edge in r²SCAN. A superlattice of the two, relaxed in r²SCAN, lines them up. An alloy's conduction edge is the centre of its lowest unfolded valley.", "check_against_measurements": {"summary": "Against ten measured wurtzite junctions, all with GaN or ZnO as one side, changes in the barrier for holes were worse than predicting none. That comes from ScAlN on GaN, which missed a second-hand value (Jin et al., 2020, as quoted by Lonergan et al., 2026) by 0.79 eV. Our DFT code gives the same barrier within 0.01, and the cause is unchecked. Scandium was left out of these rules after that was seen. The other nine missed by 0.07 on average, where their measured barriers average only 0.11 and none is over 0.25, so they miss the bar too. Of four barriers for electrons, two came out at about half the measured value, and one at over twice it. Larger barriers are unchecked, and the gaps weren't scored.", "properties": {"barrier for electrons": {"bar": "missed, with only four measured junctions against the six needed, which were 0.18 eV off on barriers that average 0.33", "least_change_taken_as_resolved": "0.35 eV"}, "barrier for holes": {"bar": "missed, with an error in a change of 0.25 eV, or 0.09 without one junction with scandium, where predicting no change has 0.17 and the bar is half of that", "least_change_taken_as_resolved": "0.35 eV"}}, "failed": {"barrier for holes, counting one junction with scandium, which was then left out of the family": "an error in a change of 0.25 eV, against a bar of 0.09 and 0.17 for predicting no change"}}, "limits": "The atoms are at rest and the interfaces abrupt. Each layer is taken as coherent and uniform, whether or not it could be grown so. This method's gaps are mostly too small, by up to about 0.3 eV in cubic III–V compounds, 0.5 in cubic II–VI ones and 0.9 in ZnO, so it can close a narrow gap that is really open. On this polar face the layers' polarisation gives them fields. The barriers are the steps at the interfaces, without those. An alloy's small cell can split its top valence bands without any strain, which lifts its valence edge. The small cell also mixes the valleys, so the conduction edge can lie 0.3 eV above the cell's lowest level, and is then uncertain by about 0.1. The line-up is the mean over two cuts of the alloy's cell, of which the first is shown.", "definition": "A barrier is the step in energy that a carrier meets in passing from the first layer into the second, as the mean of the superlattice's two interfaces. For electrons it is the second layer's conduction edge less the first's, and for holes the first layer's valence edge less the second's.", "barriers_eV": {"HSE06": {"electrons": 0.234, "holes": 0.321}, "HSE06 with spin–orbit coupling": {"electrons": 0.234, "holes": 0.324}}, "alignment_as_calculated": "of type I, with both carriers in the first layer, though its smaller barrier is near enough to zero for the method's error to change the type", "fields_along_0001_in_the_superlattices_layers_MV_per_cm": [-1.3, 1.8], "first_layer": {"material": "GaN", "cell": "four atoms", "unstrained_a_by_Vegards_law_A": 3.182, "mean_strain_in_plane_percent": 0.0, "strain_along_growth_axis_percent": -0.0, "mean_tensile_stress_in_plane_GPa": 0.0, "mean_bond_lengths_A": {"Ga–N": 1.947}, "band_gap_eV": {"HSE06": 3.224, "HSE06 with spin–orbit coupling": 3.223}, "HSE06_valleys_above_conduction_edge_eV": {"Γ": [-0.0], "U": [2.18, 2.18, 2.18], "K": [3.11], "M": [3.15, 3.15, 3.15]}, "r2SCAN_splitting_of_top_two_valence_bands_eV": 0.004, "structure_before_relaxing": {"cell_A": [[3.182, 0.0, 0.0], [-1.591, 2.756, 0.0], [0.0, 0.0, 5.181]], "symbols": ["Ga", "N", "Ga", "N"], "positions_A": [[0.0, 1.837, 1.295], [0.0, 1.837, 3.238], [1.591, 0.919, 3.886], [1.591, 0.919, 0.648]]}, "structure_after_relaxing": {"cell_A": [[3.182, 0.0, 0.0], [-1.591, 2.756, 0.0], [0.0, 0.0, 5.181]], "symbols": ["Ga", "N", "Ga", "N"], "positions_A": [[0.0, 1.837, 1.291], [0.0, 1.837, 3.243], [1.591, 0.919, 3.881], [1.591, 0.919, 0.652]]}}, "second_layer": {"material": "In0.1875Al0.6875Ga0.125N", "cell": "one special quasirandom structure of 32 atoms", "unstrained_a_by_Vegards_law_A": 3.194, "mean_strain_in_plane_percent": -0.38, "strain_along_growth_axis_percent": 0.44, "mean_tensile_stress_in_plane_GPa": -1.5, "mean_bond_lengths_A": {"Al–N": 1.905, "Ga–N": 1.957, "In–N": 2.097}, "band_gap_eV": {"HSE06": 3.78, "HSE06 with spin–orbit coupling": 3.781}, "HSE06_valleys_above_conduction_edge_eV": {"Γ": [0.0], "U": [1.76, 1.76, 1.77], "K": [2.24], "M": [2.65, 2.6, 2.63]}, "r2SCAN_splitting_of_top_two_valence_bands_by_strain_and_the_cells_low_symmetry_eV": 0.099, "structure_before_relaxing": {"cell_A": [[6.364, 0.0, 0.0], [-3.182, 5.511, 0.0], [0.0, 0.0, 10.295]], "symbols": ["Al", "N", "In", "N", "Al", "N", "Al", "N", "In", "N", "Al", "N", "Ga", "N", "Al", "N", "Al", "N", "Al", "N", "In", "N", "Al", "N", "Al", "N", "Al", "N", "Ga", "N", "Al", "N"], "positions_A": [[0.0, 1.837, 1.287], [0.0, 1.837, 3.217], [1.591, 0.919, 3.861], [1.591, 0.919, 0.643], [0.0, 1.837, 6.435], [0.0, 1.837, 8.365], [1.591, 0.919, 9.008], [1.591, 0.919, 5.791], [-1.591, 4.593, 1.287], [-1.591, 4.593, 3.217], [0.0, 3.674, 3.861], [0.0, 3.674, 0.643], [-1.591, 4.593, 6.435], [-1.591, 4.593, 8.365], [0.0, 3.674, 9.008], [0.0, 3.674, 5.791], [3.182, 1.837, 1.287], [3.182, 1.837, 3.217], [4.773, 0.919, 3.861], [4.773, 0.919, 0.643], [3.182, 1.837, 6.435], [3.182, 1.837, 8.365], [4.773, 0.919, 9.008], [4.773, 0.919, 5.791], [1.591, 4.593, 1.287], [1.591, 4.593, 3.217], [3.182, 3.674, 3.861], [3.182, 3.674, 0.643], [1.591, 4.593, 6.435], [1.591, 4.593, 8.365], [3.182, 3.674, 9.008], [3.182, 3.674, 5.791]]}, "structure_after_relaxing": {"cell_A": [[6.364, 0.0, 0.0], [-3.182, 5.511, 0.0], [0.0, 0.0, 10.317]], "symbols": ["Al", "N", "In", "N", "Al", "N", "Al", "N", "In", "N", "Al", "N", "Ga", "N", "Al", "N", "Al", "N", "Al", "N", "In", "N", "Al", "N", "Al", "N", "Al", "N", "Ga", "N", "Al", "N"], "positions_A": [[-0.007, 1.861, 1.23], [-0.119, 1.933, 3.116], [1.577, 0.954, 3.88], [1.576, 1.062, 0.615], [-0.021, 1.824, 6.487], [-0.037, 1.832, 8.403], [1.563, 0.935, 9.035], [1.476, 0.882, 5.99], [-1.575, 4.575, 1.256], [-1.576, 4.452, 3.359], [0.009, 3.656, 3.874], [0.141, 3.606, 0.552], [-1.6, 4.559, 6.485], [-1.605, 4.578, 8.491], [0.017, 3.661, 8.994], [0.012, 3.614, 5.81], [3.182, 1.856, 1.22], [3.303, 1.916, 3.137], [4.791, 0.93, 3.766], [4.78, 0.903, 0.669], [3.242, 1.838, 6.502], [3.19, 1.833, 8.616], [4.78, 0.905, 9.082], [4.92, 0.887, 5.676], [1.582, 4.579, 1.27], [1.579, 4.587, 3.205], [3.175, 3.677, 3.826], [3.044, 3.624, 0.608], [1.602, 4.606, 6.423], [1.589, 4.607, 8.408], [3.148, 3.678, 9.058], [3.174, 3.769, 5.712]]}}, "superlattice_before_relaxing": {"cell_A": [[6.364, 0.0, 0.0], [-3.182, 5.511, 0.0], [0.0, 0.0, 31.018]], "symbols": ["Ga", "N", "Ga", "N", "Ga", "N", "Ga", "N", "Ga", "N", "Ga", "N", "Ga", "N", "Ga", "N", "Ga", "N", "Ga", "N", "Ga", "N", "Ga", "N", "Ga", "N", "Ga", "N", "Ga", "N", "Ga", "N", "Ga", "N", "Ga", "N", "Ga", "N", "Ga", "N", "Ga", "N", "Ga", "N", "Ga", "N", "Ga", "N", "Al", "N", "In", "N", "Al", "N", "Al", "N", "In", "N", "Al", "N", "Ga", "N", "Al", "N", "Al", "N", "Al", "N", "In", "N", "Al", "N", "Al", "N", "Al", "N", "Ga", "N", "Al", "N", "Al", "N", "In", "N", "In", "N", "Al", "N", "Al", "N", "Al", "N", "Al", "N", "Al", "N"], "positions_A": [[0.0, 1.837, 1.291], [-0.0, 1.837, 3.243], [1.591, 0.919, 3.881], [1.591, 0.919, 0.652], [0.0, 1.837, 6.471], [-0.0, 1.837, 8.423], [1.591, 0.919, 9.062], [1.591, 0.919, 5.833], [0.0, 1.837, 11.652], [-0.0, 1.837, 13.604], [1.591, 0.919, 14.243], [1.591, 0.919, 11.014], [-1.591, 4.593, 1.291], [-1.591, 4.593, 3.243], [-0.0, 3.674, 3.881], [0.0, 3.674, 0.652], [-1.591, 4.593, 6.471], [-1.591, 4.593, 8.423], [-0.0, 3.674, 9.062], [0.0, 3.674, 5.833], [-1.591, 4.593, 11.652], [-1.591, 4.593, 13.604], [-0.0, 3.674, 14.243], [0.0, 3.674, 11.014], [3.182, 1.837, 1.291], [3.182, 1.837, 3.243], [4.773, 0.919, 3.881], [4.773, 0.919, 0.652], [3.182, 1.837, 6.471], [3.182, 1.837, 8.423], [4.773, 0.919, 9.062], [4.773, 0.919, 5.833], [3.182, 1.837, 11.652], [3.182, 1.837, 13.604], [4.773, 0.919, 14.243], [4.773, 0.919, 11.014], [1.591, 4.593, 1.291], [1.591, 4.593, 3.243], [3.182, 3.674, 3.881], [3.182, 3.674, 0.652], [1.591, 4.593, 6.471], [1.591, 4.593, 8.423], [3.182, 3.674, 9.062], [3.182, 3.674, 5.833], [1.591, 4.593, 11.652], [1.591, 4.593, 13.604], [3.182, 3.674, 14.243], [3.182, 3.674, 11.014], [-0.007, 1.861, 16.773], [-0.119, 1.933, 18.658], [1.577, 0.954, 19.422], [1.576, 1.062, 16.158], [-0.021, 1.824, 22.029], [-0.037, 1.832, 23.945], [1.563, 0.935, 24.578], [1.476, 0.882, 21.533], [-1.575, 4.575, 16.798], [-1.576, 4.452, 18.902], [0.009, 3.656, 19.417], [0.141, 3.606, 16.094], [-1.6, 4.559, 22.028], [-1.605, 4.578, 24.034], [0.017, 3.661, 24.537], [0.012, 3.614, 21.353], [3.182, 1.856, 16.763], [3.303, 1.916, 18.68], [4.791, 0.93, 19.309], [4.78, 0.903, 16.212], [3.242, 1.838, 22.045], [3.19, 1.833, 24.159], [4.78, 0.905, 24.624], [4.92, 0.887, 21.219], [1.582, 4.579, 16.812], [1.579, 4.587, 18.747], [3.175, 3.677, 19.369], [3.044, 3.624, 16.15], [1.602, 4.606, 21.966], [1.589, 4.607, 23.951], [3.148, 3.678, 24.601], [3.174, 3.769, 21.255], [-0.007, 1.861, 27.09], [-0.119, 1.933, 28.976], [1.577, 0.954, 29.739], [1.576, 1.062, 26.475], [-1.575, 4.575, 27.115], [-1.576, 4.452, 29.219], [0.009, 3.656, 29.734], [0.141, 3.606, 26.411], [3.182, 1.856, 27.08], [3.303, 1.916, 28.997], [4.791, 0.93, 29.626], [4.78, 0.903, 26.529], [1.582, 4.579, 27.129], [1.579, 4.587, 29.064], [3.175, 3.677, 29.686], [3.044, 3.624, 26.468]]}, "superlattice_after_relaxing": {"cell_A": [[6.364, 0.0, 0.0], [-3.182, 5.511, 0.0], [0.0, 0.0, 31.018]], "symbols": ["Ga", "N", "Ga", "N", "Ga", "N", "Ga", "N", "Ga", "N", "Ga", "N", "Ga", "N", "Ga", "N", "Ga", "N", "Ga", "N", "Ga", "N", "Ga", "N", "Ga", "N", "Ga", "N", "Ga", "N", "Ga", "N", "Ga", "N", "Ga", "N", "Ga", "N", "Ga", "N", "Ga", "N", "Ga", "N", "Ga", "N", "Ga", "N", "Al", "N", "In", "N", "Al", "N", "Al", "N", "In", "N", "Al", "N", "Ga", "N", "Al", "N", "Al", "N", "Al", "N", "In", "N", "Al", "N", "Al", "N", "Al", "N", "Ga", "N", "Al", "N", "Al", "N", "In", "N", "In", "N", "Al", "N", "Al", "N", "Al", "N", "Al", "N", "Al", "N"], "positions_A": [[-0.036, 1.834, 1.304], [-0.021, 1.832, 3.25], [1.586, 0.905, 3.847], [1.582, 0.911, 0.82], [0.003, 1.83, 6.457], [0.006, 1.835, 8.412], [1.594, 0.914, 9.05], [1.589, 0.911, 5.81], [0.004, 1.835, 11.634], [0.004, 1.834, 13.586], [1.604, 0.949, 14.238], [1.598, 0.917, 11.007], [-1.602, 4.548, 1.277], [-1.597, 4.567, 3.235], [-0.003, 3.668, 3.874], [0.003, 3.651, 0.599], [-1.593, 4.589, 6.456], [-1.588, 4.591, 8.411], [-0.0, 3.672, 9.052], [0.001, 3.67, 5.826], [-1.585, 4.597, 11.659], [-1.582, 4.602, 13.632], [0.036, 3.672, 14.209], [0.002, 3.677, 11.009], [3.2, 1.835, 1.304], [3.191, 1.832, 3.25], [4.768, 0.904, 3.887], [4.763, 0.915, 0.551], [3.176, 1.83, 6.457], [3.182, 1.835, 8.412], [4.776, 0.918, 9.041], [4.771, 0.909, 5.836], [3.193, 1.836, 11.634], [3.2, 1.837, 13.586], [4.783, 0.92, 14.251], [4.78, 0.923, 10.991], [1.582, 4.59, 1.247], [1.585, 4.588, 3.212], [3.173, 3.668, 3.875], [3.158, 3.65, 0.591], [1.589, 4.585, 6.469], [1.593, 4.588, 8.421], [3.188, 3.672, 9.05], [3.177, 3.67, 5.827], [1.599, 4.601, 11.624], [1.603, 4.611, 13.57], [3.167, 3.671, 14.218], [3.194, 3.677, 11.008], [0.006, 1.867, 16.787], [-0.11, 1.935, 18.671], [1.585, 0.959, 19.437], [1.607, 1.077, 16.197], [-0.017, 1.83, 22.04], [-0.042, 1.837, 23.952], [1.556, 0.938, 24.586], [1.48, 0.888, 21.544], [-1.571, 4.582, 16.808], [-1.568, 4.459, 18.913], [0.018, 3.661, 19.424], [0.151, 3.613, 16.141], [-1.595, 4.565, 22.038], [-1.609, 4.581, 24.041], [0.011, 3.664, 24.552], [0.016, 3.618, 21.358], [3.203, 1.862, 16.806], [3.316, 1.923, 18.709], [4.804, 0.934, 19.328], [4.784, 0.918, 16.232], [3.248, 1.843, 22.058], [3.185, 1.836, 24.168], [4.775, 0.908, 24.631], [4.925, 0.891, 21.233], [1.6, 4.585, 16.817], [1.594, 4.593, 18.755], [3.187, 3.686, 19.389], [3.06, 3.613, 16.159], [1.604, 4.609, 21.977], [1.582, 4.61, 23.957], [3.141, 3.683, 24.607], [3.178, 3.774, 21.27], [-0.021, 1.86, 27.101], [-0.138, 1.926, 28.988], [1.579, 0.967, 29.734], [1.562, 1.064, 26.478], [-1.594, 4.578, 27.125], [-1.603, 4.457, 29.226], [-0.006, 3.662, 29.716], [0.128, 3.609, 26.427], [3.171, 1.859, 27.072], [3.292, 1.921, 28.972], [4.758, 0.939, 29.64], [4.771, 0.905, 26.528], [1.574, 4.584, 27.137], [1.573, 4.592, 29.072], [3.161, 3.659, 29.702], [3.03, 3.629, 26.466]]}, "run_times": ["r²SCAN+rVV10 relaxation of a strained layer in VASP, 2 runs (4 to 32 atoms): 84 to 1,610 s each on 16 vCPUs (Intel Xeon).", "r²SCAN and HSE06 levels of a strained layer in VASP, 2 runs (4 to 32 atoms): 319 to 998 s each on 16 vCPUs (AMD EPYC).", "r²SCAN levels of a strained layer, without and with spin–orbit coupling, in VASP, 2 runs (4 to 32 atoms): 88 to 439 s each on 16 vCPUs (AMD EPYC).", "r²SCAN relaxation of the superlattice in VASP, 2 runs (96 atoms): 3,031 to 3,250 s each on 60 vCPUs (AMD EPYC, Intel Xeon)."]}